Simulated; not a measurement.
{"formula": "Pd12AlSn3", "space_group": "P4/mmm", "property": "Bader charges", "method": {"name": "r²SCAN, with Bader's analysis of the density", "program": "our DFT code", "known_error": "In our tests on over 100 crystals, our DFT code's and VASP's mean charges of an element differed by 0.01 e in the median, and by about 0.3 e at most, in perchlorates, where our DFT code's match a calculation with all the electrons."}, "notes": ["Sites are numbered by element in the order of the structure's list, and are given only where an element's atoms differ by 0.05 e or more.", "A Bader charge is not an oxidation state: in a salt it's usually smaller, and in an alloy it also counts how the atoms share the space.", "Our own script averages the atoms' charges, and gives any maximum of the density on a bond between two like atoms of a non-metal or metalloid to those atoms.", "Electrons between the atoms, as in an electride, count as an atom's unless the density has a maximum there.", "The values leave out spin–orbit coupling."], "structure": {"cell": {"a": 3.979, "c": 15.812}, "sites": [["Pd", "1a", 0, 0, 0], ["Pd", "1b", 0, 0, 0.5], ["Pd", "2g", 0, 0, 0.2459], ["Pd", "4i", 0, 0.5, 0.1176], ["Pd", "4i", 0, 0.5, 0.3727], ["Al", "1c", 0.5, 0.5, 0], ["Sn", "1d", 0.5, 0.5, 0.5], ["Sn", "2h", 0.5, 0.5, 0.2444]], "relaxed_in": "r²SCAN", "starting_structure": "a calculated one from the Alexandria database"}, "values": {"mean_charges_e": {"Pd": -0.36, "Al": 1.72, "Sn": 0.87}, "charges_of_unlike_sites_e": {"Pd1": -0.43, "Pd2": -0.3, "Pd3": -0.3, "Pd4": -0.47, "Pd5": -0.29}, "mean_basin_volumes_Å3": {"Pd": 16.4, "Al": 7.5, "Sn": 15.4}}, "ground_state": {"method": "r²SCAN", "program": "our DFT code", "energy_above_hull_meV_per_atom": 18, "magnetic_order": "none"}, "run_times": {"this_property": ["Our DFT code, r²SCAN single point with Bader charges (16 atoms, 864 k-points): 40 s on 16 vCPUs (Intel Xeon)."]}}